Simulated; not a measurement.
{"formula": "Ba2MnPoO6", "space_group": "Fm-3m", "property": "electric field gradients and quadrupole couplings", "method": {"name": "r²SCAN+U (U = 1.7 eV on Mn)", "program": "dft", "known_error": "These runs use the DFT code's usual PAW data, as the ground state did."}, "notes": ["The gradients are for atoms at rest. Vzz is the tensor's principal value of largest size. A coupling is the size of eQVzz/h, for the isotope's tabulated quadrupole moment Q (Stone, IAEA, INDC(NDS)-0833, 2021).", "Spin–orbit coupling is left out, which can move the gradients at and beside Po. In our tests it moved some heavy elements' by next to nothing, and Bi's in Bi₂Se₃ by over half.", "We haven't compared a gradient at Po with measurement, so the known error doesn't cover it.", "The gradients are those of the magnetic state, whose order, uneven filling of the orbitals or slight distortion can give a site a gradient or an asymmetry that the structure's symmetry forbids. Where it makes a site's atoms differ, the largest is given. An NQR line leaves out the hyperfine field of that order, which would split it.", "The remaining notes are on the crystal's structure and ground state.", "Nearly all the compounds of Po from which the hull is built are copies of like elements' compounds, so a missing competing phase is likelier than usual.", "A non-collinear magnetic order, of which none was calculated, may be lower.", "The ground state's two gaps alone don't show whether spin–orbit coupling has inverted the bands.", "Without spin–orbit coupling, the gap in r²SCAN+U of a compound of Pb, Bi or Po can be far wider than the real one, as it is in PbTe and Bi₂Te₃.", "With spin–orbit coupling a gap in r²SCAN+U is usually too narrow, unless the bands are inverted, so it needn't be nearer the real one than the gap without.", "r²SCAN+U can choose the wrong magnetic order, or give one to a crystal that really has none."], "caution": "The crystal's structure or ground state is in some doubt; see the notes after the results.", "values": {"sites": {"Ba": {"Vzz_1e21_V_per_m2": 0.009, "asymmetry": 0.0, "isotope": "137Ba", "quadrupole_coupling_size_MHz": 0.052, "highest_NQR_line_MHz": 0.026}, "Mn": {"Vzz_1e21_V_per_m2": -0.116, "asymmetry": 0.0, "isotope": "55Mn", "quadrupole_coupling_size_MHz": 0.928, "highest_NQR_line_MHz": 0.278}, "Po": {"Vzz_1e21_V_per_m2": -0.57, "asymmetry": 0.0}, "O": {"Vzz_1e21_V_per_m2": 10.4, "asymmetry": 0.0, "Vzz_axis": "along ⟨100⟩ (towards a neighbouring Mn)", "isotope": "17O", "quadrupole_coupling_size_MHz": 6.43, "highest_NQR_line_MHz": 1.93}}}, "structure": {"cell": {"a": 8.278}, "sites": [["Ba", "8c", 0.25, 0.25, 0.25], ["Mn", "4a", 0, 0, 0], ["Po", "4b", 0.5, 0.5, 0.5], ["O", "24e", 0.2351, 0, 0]], "relaxed_in": "r²SCAN+U (U = 1.7 eV on Mn)", "starting_structure": "a guess, made by putting other elements into another crystal's structure, with its cell estimated from like compounds, by learned potentials and a fit to DFT's volumes"}, "ground_state": {"method": "r²SCAN+U", "program": "dft", "energy_above_hull_meV_per_atom": 26, "magnetic_order": "antiferromagnetic"}, "notes_on_the_results": {"notes": ["Among the atoms of O, Vzz lies along 3 different directions.", "By Löwdin's projections in the DFT code, O's p orbital along the axis of Vzz holds 1.49 electrons, and the two across it 1.76 each on average. These counts move charge from anions to cations, so they compare only between sites with like neighbours, and to about 0.03 electron. In our tests such counts followed large changes of a gradient, but not always those of about 10%.", "The remaining notes are on the crystal's structure and ground state.", "In rougher runs, whose k-points may differ, another magnetic order lies only 0.6 meV per Mn below the one that is given, and has a gap in r²SCAN+U that is about 0.5 eV wider."]}, "run_times": {"this_property": ["r²SCAN+U single point with electric field gradients (20 atoms, 256 k-points, spin-polarised): 3.1 min on 4 vCPUs (Intel Xeon).", "r²SCAN+U single point (20 atoms, 256 k-points, spin-polarised): 40 s on 16 vCPUs (Intel Xeon).", "Together these used 23 vCPU-minutes."]}}